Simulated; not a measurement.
{"formula": "PdF2", "space_group": "Pbca", "property": "band gap under pressure", "method": {"name": "r²SCAN, from cells of slightly less and more volume with the shape and atoms relaxed, at 0 K", "program": "dft", "known_error": "In our tests of r²SCAN on nine mostly stiff crystals without moments, the gap's dE/d ln V was on average 1.0 eV from the measured one and its dE/dP 7 meV per GPa, though a soft crystal's error per GPa can be many times that."}, "caution": "Some of these results are doubtful; see the notes after them.", "values": {"gap_slope_with_pressure_meV_per_GPa": null, "gap_slope_with_log_volume_eV": 1.7, "least_direct_gap_slope_with_log_volume_eV": 0.88, "hydrostatic_bulk_modulus_GPa": null}, "structure": {"cell": {"a": 4.445, "b": 5.364, "c": 7.014}, "sites": [["Pd", "4a", 0, 0, 0], ["F", "8c", 0.1643, 0.1917, 0.3829]], "relaxed_in": "r²SCAN", "starting_structure": "a calculated one from the Open Quantum Materials Database"}, "ground_state": {"method": "r²SCAN", "program": "dft", "energy_above_hull_meV_per_atom": 54, "band_gap_eV": 0.96, "magnetic_order": "none"}, "notes_on_the_results": {"notes": ["With 2% less and more volume (steps of 0.02 in ln V), and the shape and atoms relaxed, the pressure changes by +0.62 and −0.51 GPa, which is a bulk modulus of 28.3 GPa. Each 1% of volume changes a by 0.06%, b by 0.09% and c by 0.85%. Since layers, chains and molecules are too easily squeezed without dispersion forces, that modulus can't be trusted, and nor can a slope per GPa, so neither counts as a result.", "The r²SCAN gap changes by −36 meV when squeezed and by +32 meV when stretched, so dE/d ln V is 1.70 eV and dE/dP is −60.2 meV per GPa.", "The least direct gap changes by −19 meV when squeezed and by +16 meV when stretched, so its dE/d ln V is 0.88 eV and its dE/dP is −31.0 meV per GPa.", "A slope of under 1 eV in the volume is within the method's error, so even its sign is unsure.", "The remaining notes are on the crystal's structure and ground state.", "The crystal's relaxation moved far from the starting structure.", "The crystal lies 54 meV per atom above another structure of this formula, a measured one (COD 1008246) in space group Pa-3.", "Another structure of this formula, a measured one (COD 2310524) in space group P4_2/mnm, lies 52 meV per atom below the crystal.", "In our tests on compounds of Rh, Ir, Pd, Pt or Au with oxygen or a halogen, so narrow a gap in r²SCAN was typically 45 to 65% narrower than HSE06's, which may itself be too wide."]}, "run_times": {"this_property": ["r²SCAN relaxation in a fixed cell, 8 runs (12 atoms, 240 k-points): from 4 s to 13 s (both of those: 1 step) on 16 vCPUs, summing to 71 s.", "r²SCAN single point with band energies, 3 runs (12 atoms, bands at 57 k-points): from 16 s to 17 s (both of those: 120 k-points) on 4 vCPUs (AMD EPYC), summing to 50 s.", "Together these used 22 vCPU-minutes."]}}